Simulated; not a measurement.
{"formula": "Na3Sr2YbBiAs2", "space_group": "Amm2", "property": "relaxed structure and formation energy", "method": {"name": "r²SCAN+rVV10", "program": "our DFT code", "known_error": "On compounds with a large volume per atom in our tests, it missed measured formation enthalpies by 0.06 eV per atom and volumes by 1.7% on average. Its competing phases and elements may have used any of our builds. Put on one zero, their energies agreed within 0.13 meV per atom in nine of ten, but about one magnetic run in fifty ended in another state."}, "notes": ["A learned potential took the relaxation's first steps, and DFT finished it. No distortion of lower symmetry was looked for, except any that an order of spins or orbitals brings, so the crystal may be unstable against one.", "The hull is built from a list of measured and predicted phases of these elements, in the same method. Most of those were relaxed by a learned potential and then loosely by DFT, which in a few left the potential's cell as it was.", "Without spin–orbit coupling, which lowers free atoms of Tl, Pb, Bi and Po, the cohesive energy is too high.", "A label such as Na1 counts that element's sites, in the structure's order.", "Our list of phases has no other structure of this formula, so none was compared.", "r²SCAN binds trivalent Yb too weakly, by about 0.6 eV for each Yb atom beyond its usual error, and divalent YbCl₂ by 0.4, in our tests against measurement."], "caution": "Some of these results are doubtful; see the notes after them.", "values": {"formation_energy_eV_per_atom": -0.955, "energy_above_hull_meV_per_atom": 76, "cohesive_energy_eV_per_atom": 2.98, "band_gap_eV": 0.0, "states_at_fermi_level_per_eV_per_atom": 0.1, "unenhanced_sommerfeld_coefficient_mJ_per_K2_per_mol_of_atoms": 0.23, "density_g_per_cm3": 5.23, "volume_Å3_per_atom": 27.35, "magnetic_order": "none", "formation_energy_with_spin_orbit_eV_per_atom": -0.941, "band_gap_with_spin_orbit_eV": 0.0, "states_at_fermi_level_with_spin_orbit_per_eV_per_atom": null, "dimensions_of_bonding": 3, "is_polar": true, "nearest_neighbours_Å": {"Na–As": 2.93, "Na–Bi": 3.02, "Yb–As": 3.21, "Sr–As": 3.32}, "neighbours": {"Na1": "2 As at 2.93 Å, 2 Bi at 3.11 Å and 2 Yb at 3.45 Å", "Na2": "2 As at 2.95 and 3.04 Å, 2 Bi at 3.02 Å, 2 Sr at 3.35 Å, 2 Na at 3.41 and 3.47 Å and 2 Yb at 3.71 Å", "Sr": "4 As at 3.32 Å, 6 Na (2 at 3.35, 2 at 3.72 and 2 at 3.79 Å), 1 Bi at 3.42 Å and 2 Yb at 3.98 and 4.05 Å", "Yb": "4 As at 3.21 Å, 1 Bi at 3.28 Å, 6 Na (2 at 3.45 and 4 at 3.71 Å) and 4 Sr (2 at 3.98 and 2 at 4.05 Å)", "Bi": "6 Na (4 at 3.02 and 2 at 3.11 Å), 1 Yb at 3.28 Å and 2 Sr at 3.42 Å", "As": "3 Na (1 at 2.93, 1 at 2.95 and 1 at 3.04 Å), 2 Yb at 3.21 Å and 4 Sr at 3.32 Å [AsNa₃Yb₂Sr₄ tricapped trigonal prism]"}, "lowest_mixture_of_other_formulas": [{"formula": "NaSrAs", "space_group": "P-62m", "share_of_atoms": 0.417, "formation_energy_eV_per_atom": -1.074, "structure_is_from": "the Materials Project"}, {"formula": "NaSrBi", "space_group": "P-62m", "share_of_atoms": 0.25, "formation_energy_eV_per_atom": -0.919, "structure_is_by_analogy": true}, {"formula": "Yb4As3", "space_group": "I-43d", "share_of_atoms": 0.194, "formation_energy_eV_per_atom": -1.538, "structure_is_from": "the Materials Project"}, {"formula": "Na3Bi", "space_group": "P6_3/mmc", "share_of_atoms": 0.111, "formation_energy_eV_per_atom": -0.495, "structure_is_from": "the Materials Project"}, {"formula": "Na", "share_of_atoms": 0.028}], "energy_above_that_mixture_meV_per_atom": 76}, "structure": {"cell": {"a": 4.629, "b": 13.417, "c": 7.928}, "sites": [["Na", "2a", 0, 0, 0], ["Na", "4d", 0, 0.1272, 0.381], ["Sr", "4e", 0.5, 0.216, 0.0333], ["Yb", "2b", 0.5, 0, 0.6771], ["Bi", "2b", 0.5, 0, 0.2629], ["As", "4d", 0, 0.1604, 0.749]], "relaxed_in": "r²SCAN+rVV10", "before_relaxation": {"source": "a calculated one from the Open Quantum Materials Database", "space_group": "Amm2", "cell": {"a": 4.655, "b": 13.59, "c": 7.963}, "sites": [["Na", "2a", 0, 0, 0], ["Na", "4d", 0, 0.1269, 0.3836], ["Sr", "4e", 0.5, 0.2149, 0.0371], ["Yb", "2b", 0.5, 0, 0.679], ["Bi", "2b", 0.5, 0, 0.2636], ["As", "4d", 0, 0.1619, 0.752]]}}, "notes_on_the_results": {"notes": ["The values with spin–orbit coupling rest on a further run, with no atom moved. All the others leave it out. In our tests on six compounds, our DFT code and VASP differed by 0.01 eV per atom on average in the coupling's effect on the formation energy. The states vary steeply with energy near the Fermi level, so their average can be far from the density at that level itself.", "The states at the Fermi level are averaged over about 0.1 eV. Its bands overlap so little that this average may be what gives it most of them, so they and the Sommerfeld coefficient are only rough.", "Through its 4 As, Sr shares edges with 4 Sr and 2 Yb, and corners with 4 Sr (Sr–As–Sr 136°) and 4 Yb. Through its 4 As, Yb shares edges with 4 Sr and 2 Yb, and corners with 8 Sr. That count leaves out Na and Bi.", "The formation energy is relative to bcc Na, fcc Sr (ferromagnetic in r²SCAN+rVV10, unlike the real metal; the moments lower that metal by about 8 meV per Sr atom), fcc Yb, rhombohedral Bi and grey As.", "No moments survive from a start with parallel spins.", "Any gap is under 0.05 eV, as the valence and conduction bands touch or nearly do. r²SCAN puts ytterbium's filled 4f states too high, which often closes a gap. In that functional the crystal's electrons nearly fill whole bands, so the real one may well be a semiconductor.", "With spin–orbit coupling it has no gap, as the valence and conduction bands overlap by at least 0.02 eV. Without it there is none, as they touch."]}, "run_times": {"relaxation_and_ground_state": ["The learned potential PET-MAD, first guess at the structure, which DFT may not use (9 atoms): 8 s on 4 vCPUs (AMD EPYC).", "Our DFT code, r²SCAN+rVV10 single point, 3 runs (9 atoms): from 15 s (144 k-points, light settings) to 35 s (144 k-points, spin-polarised, light settings) on 4 vCPUs (Intel Xeon), summing to 79 s.", "Our DFT code, r²SCAN+rVV10 single point (9 atoms, 360 k-points): 13 s on 16 vCPUs (Intel Xeon).", "Our DFT code, r²SCAN+rVV10 relaxation (9 atoms, 144 k-points, 6 steps): 19 s on 16 vCPUs (Intel Xeon).", "Our DFT code, r²SCAN+rVV10 single point with band energies, 2 runs (9 atoms, 180 k-points): 19 s (bands at 172 k-points) and 47 s (bands at 522 k-points) on 16 vCPUs (Intel Xeon).", "Our DFT code, r²SCAN+rVV10 single point with band energies (9 atoms, 180 k-points, bands at 18 k-points): 38 s on 4 vCPUs (Intel Xeon).", "Our DFT code, r²SCAN+rVV10 single point with density of states (9 atoms, 105 k-points, 840-point k-mesh for the density of states): 15 s on 16 vCPUs (AMD EPYC).", "Our DFT code, r²SCAN+rVV10+SOC single point with density of states (9 atoms, 105 k-points, 840-point k-mesh for the density of states): 3.7 min on 16 vCPUs (Intel Xeon).", "Our DFT code, r²SCAN+rVV10+SOC single point with band energies (9 atoms, 105 k-points, bands at 12 k-points): 22 s on 16 vCPUs (Intel Xeon).", "Together these used 1.7 vCPU-hours."]}}